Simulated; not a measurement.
{"material": "amorphous Sc₀.₉Ta₀.₁O₁.₆ on GaN", "family": "amorphous insulators on GaN and silicon carbide", "design": {"channel": "GaN", "host": "Sc", "guest": "Ta", "share": 0.1, "nitrogen": 0}, "what": "one periodic stack of amorphous Sc₀.₉Ta₀.₁O₁.₆ and GaN(0001), with two interfaces", "formula": "Ga120Sc38Ta4H18N120O76", "method": "Quenched from the melt with the learned potential PET-MAD, and partly relaxed in r²SCAN with the channel's inner planes held. The barriers use this stack's line-up, HSE06 edges for the channel, and dielectric-dependent PBE0 edges for the vibrating glass. The channel is two mirrored halves, whose backs are capped with hydrogen and face each other across a gap.", "check_against_measurements": {"summary": "Barriers for holes were compared with 18 photoemission values from three groups, mostly of simple oxides on GaN. A change of insulator within one group's values was 0.63 eV off, against 1.03 eV for predicting no change, but among the metal oxides alone it was hardly better than predicting no change. Barriers for electrons failed the same check (1.6 eV off, no better than no change), and oxynitrides, the interface's own dipole and the other properties are unchecked.", "properties": {"barrier for holes": {"bar": "missed, with an error in a change of 0.63 eV, where 0.5 was allowed and predicting no change gives 1.03", "least_change_taken_as_resolved": "0.65 eV"}}, "failed": {"barrier for electrons": "an error in a change of 1.63 eV, against a bar of 0.50 and 1.60 for predicting no change"}}, "known_limit": "Against 12 measured cases on GaN and SiC, ten of this method's conduction edges were within about 0.8 eV, as often high as low. MgO's was about 3 eV too low, and that of an oxide of Al and Ti 1.5 eV too high. So a change in the barrier for electrons between insulators was no better than predicting none.", "caveats": ["By our own rule, a cell is partly crystallised if its cations' strongest Bragg peak is over half a perfect crystal's. Glassy ones have 0.15 to 0.4 of it, and some lie between.", "The hybrid's gaps of these glasses can miss those of real films by about 2 eV either way. Silica's is 9.9 eV against a measured 8.9 (Afanas'ev and Stesmans, 2000), and MgO's barriers on GaN are 2.3 eV for holes and 0.1 for electrons, against a measured 1.2 and 2.8 (Supardan and colleagues, 2019)."], "quench_ps": 14.1, "partly_crystallised": false, "strongest_bragg_peak_of_the_cations": 0.305, "barriers_ev": {"electrons": 1.352, "holes": 1.245}, "r2scan_gap_at_one_k_point_ev": 2.405, "largest_force_left_ev_angstrom": 0.04, "structure_from_learned_potential": {"lattice_angstrom": [[9.567, 5.524, 0.0], [-9.567, 5.524, 0.0], [0.0, 0.0, 44.465]], "sites_fractional": [["Ga", 0.0071, 0.5038, 0.6312], ["Ga", 0.1669, 0.8387, 0.6304], ["Ga", 0.9997, 0.0059, 0.6311], ["Ga", 0.1687, 0.3349, 0.632], ["Ga", 0.3365, 0.6698, 0.6289], ["Ga", 0.3349, 0.172, 0.6299], ["Ga", 0.5, 0.5036, 0.6304], ["Ga", 0.666, 0.8335, 0.6325], ["Ga", 0.4958, 0.0016, 0.6309], ["Ga", 0.6709, 0.3353, 0.632], ["Ga", 0.8339, 0.6652, 0.6309], ["Ga", 0.8339, 0.1686, 0.631], ["N", 0.1702, 0.6726, 0.6163], ["N", 0.3325, 0.0038, 0.6159], ["N", 0.167, 0.1696, 0.6161], ["N", 0.332, 0.5007, 0.616], ["N", 0.5027, 0.8382, 0.6167], ["N", 0.5056, 0.3389, 0.6171], ["N", 0.6684, 0.6685, 0.6171], ["N", 0.8297, 0.9999, 0.617], ["N", 0.6658, 0.1668, 0.6169], ["N", 0.8375, 0.5008, 0.6167], ["N", 0.9985, 0.8358, 0.6169], ["N", 0.0023, 0.3349, 0.6171], ["Ga", 0.1666, 0.6672, 0.5724], ["Ga", 0.3332, 0.0003, 0.5723], ["Ga", 0.1664, 0.167, 0.5726], ["Ga", 0.3326, 0.4994, 0.5723], ["Ga", 0.5011, 0.8346, 0.5727], ["Ga", 0.5013, 0.3342, 0.5729], ["Ga", 0.667, 0.6672, 0.5729], ["Ga", 0.8326, 0.9997, 0.573], ["Ga", 0.6666, 0.1668, 0.573], ["Ga", 0.8338, 0.5, 0.5728], ["Ga", 0.9999, 0.8338, 0.5728], ["Ga", 0.0007, 0.3335, 0.573], ["N", 0.0, 0.5, 0.5582], ["N", 0.1667, 0.8333, 0.5582], ["N", 0.0, 0.0, 0.5582], ["N", 0.1667, 0.3333, 0.5582], ["N", 0.3333, 0.6667, 0.5582], ["N", 0.3333, 0.1667, 0.5582], ["N", 0.5, 0.5, 0.5582], ["N", 0.6667, 0.8333, 0.5582], ["N", 0.5, 0.0, 0.5582], ["N", 0.6667, 0.3333, 0.5582], ["N", 0.8333, 0.6667, 0.5582], ["N", 0.8333, 0.1667, 0.5582], ["Ga", 0.0, 0.5, 0.5142], ["Ga", 0.1667, 0.8333, 0.5142], ["Ga", 0.0, 0.0, 0.5142], ["Ga", 0.1667, 0.3333, 0.5142], ["Ga", 0.3333, 0.6667, 0.5142], ["Ga", 0.3333, 0.1667, 0.5142], ["Ga", 0.5, 0.5, 0.5142], ["Ga", 0.6667, 0.8333, 0.5142], ["Ga", 0.5, 0.0, 0.5142], ["Ga", 0.6667, 0.3333, 0.5142], ["Ga", 0.8333, 0.6667, 0.5142], ["Ga", 0.8333, 0.1667, 0.5142], ["N", 0.1667, 0.6667, 0.4998], ["N", 0.3333, 1.0, 0.4998], ["N", 0.1667, 0.1667, 0.4998], ["N", 0.3333, 0.5, 0.4998], ["N", 0.5, 0.8333, 0.4998], ["N", 0.5, 0.3333, 0.4998], ["N", 0.6667, 0.6667, 0.4998], ["N", 0.8333, 1.0, 0.4998], ["N", 0.6667, 0.1667, 0.4998], ["N", 0.8333, 0.5, 0.4998], ["N", 0.0, 0.8333, 0.4998], ["N", 1.0, 0.3333, 0.4998], ["Ga", 0.1667, 0.6667, 0.4558], ["Ga", 0.3333, 1.0, 0.4558], ["Ga", 0.1667, 0.1667, 0.4558], ["Ga", 0.3333, 0.5, 0.4558], ["Ga", 0.5, 0.8333, 0.4558], ["Ga", 0.5, 0.3333, 0.4558], ["Ga", 0.6667, 0.6667, 0.4558], ["Ga", 0.8333, 1.0, 0.4558], ["Ga", 0.6667, 0.1667, 0.4558], ["Ga", 0.8333, 0.5, 0.4558], ["Ga", 0.0, 0.8333, 0.4558], ["Ga", 1.0, 0.3333, 0.4558], ["N", 0.0, 0.5, 0.4414], ["N", 0.1667, 0.8333, 0.4414], ["N", 0.0, 0.0, 0.4414], ["N", 0.1667, 0.3333, 0.4414], ["N", 0.3333, 0.6667, 0.4414], ["N", 0.3333, 0.1667, 0.4414], ["N", 0.5, 0.5, 0.4414], ["N", 0.6667, 0.8333, 0.4414], ["N", 0.5, 0.0, 0.4414], ["N", 0.6667, 0.3333, 0.4414], ["N", 0.8333, 0.6667, 0.4414], ["N", 0.8333, 0.1667, 0.4414], ["Ga", 0.0, 0.5, 0.3974], ["Ga", 0.1667, 0.8333, 0.3974], ["Ga", 0.0, 0.0, 0.3974], ["Ga", 0.1667, 0.3333, 0.3974], ["Ga", 0.3333, 0.6667, 0.3974], ["Ga", 0.3333, 0.1667, 0.3974], ["Ga", 0.5, 0.5, 0.3974], ["Ga", 0.6667, 0.8333, 0.3974], ["Ga", 0.5, 0.0, 0.3974], ["Ga", 0.6667, 0.3333, 0.3974], ["Ga", 0.8333, 0.6667, 0.3974], ["Ga", 0.8333, 0.1667, 0.3974], ["N", 0.1667, 0.6667, 0.383], ["N", 0.3333, 1.0, 0.383], ["N", 0.1667, 0.1667, 0.383], ["N", 0.3333, 0.5, 0.383], ["N", 0.5, 0.8333, 0.383], ["N", 0.5, 0.3333, 0.383], ["N", 0.6667, 0.6667, 0.383], ["N", 0.8333, 1.0, 0.383], ["N", 0.6667, 0.1667, 0.383], ["N", 0.8333, 0.5, 0.383], ["N", 0.0, 0.8333, 0.383], ["N", 1.0, 0.3333, 0.383], ["H", 0.3333, 1.0, 0.36], ["H", 0.1667, 0.1667, 0.36], ["H", 0.3333, 0.5, 0.36], ["H", 0.5, 0.8333, 0.36], ["H", 0.6667, 0.6667, 0.36], ["H", 0.6667, 0.1667, 0.36], ["H", 0.8333, 0.5, 0.36], ["H", 0.0, 0.8333, 0.36], ["H", 1.0, 0.3333, 0.36], ["Ga", 0.0027, 0.4991, 0.9991], ["Ga", 0.1684, 0.8313, 0.998], ["Ga", 0.0056, 0.0002, 0.0018], ["Ga", 0.1701, 0.334, 0.0009], ["Ga", 0.3368, 0.6682, 0.9991], ["Ga", 0.3346, 0.1648, 0.0005], ["Ga", 0.5017, 0.4979, 0.0019], ["Ga", 0.6702, 0.8331, 0.001], ["Ga", 0.5008, 0.997, 0.9988], ["Ga", 0.6702, 0.332, 0.9994], ["Ga", 0.8366, 0.6645, 0.9994], ["Ga", 0.8359, 0.1686, 0.0009], ["N", 0.168, 0.6662, 0.0137], ["N", 0.3334, 0.9967, 0.0139], ["N", 0.1705, 0.168, 0.0152], ["N", 0.3366, 0.5028, 0.015], ["N", 0.5033, 0.8332, 0.0139], ["N", 0.5031, 0.3306, 0.0146], ["N", 0.6707, 0.6661, 0.0146], ["N", 0.837, 0.0012, 0.0146], ["N", 0.6665, 0.1633, 0.0143], ["N", 0.836, 0.4983, 0.014], ["N", 0.0025, 0.8309, 0.0141], ["N", 0.0029, 0.3342, 0.0146], ["Ga", 0.1667, 0.6667, 0.0577], ["Ga", 0.3331, 0.999, 0.0579], ["Ga", 0.1676, 0.1672, 0.0588], ["Ga", 0.3338, 0.501, 0.0585], ["Ga", 0.5002, 0.8334, 0.0581], ["Ga", 0.5006, 0.3326, 0.0584], ["Ga", 0.6677, 0.6668, 0.0584], ["Ga", 0.8339, 0.0005, 0.0585], ["Ga", 0.6661, 0.1659, 0.0582], ["Ga", 0.8337, 0.4997, 0.058], ["Ga", 0.0006, 0.8325, 0.0581], ["Ga", 0.0006, 0.3339, 0.0584], ["N", 0.0, 0.5, 0.0728], ["N", 0.1667, 0.8333, 0.0728], ["N", 0.0, 0.0, 0.0728], ["N", 0.1667, 0.3333, 0.0728], ["N", 0.3333, 0.6667, 0.0728], ["N", 0.3333, 0.1667, 0.0728], ["N", 0.5, 0.5, 0.0728], ["N", 0.6667, 0.8333, 0.0728], ["N", 0.5, 0.0, 0.0728], ["N", 0.6667, 0.3333, 0.0728], ["N", 0.8333, 0.6667, 0.0728], ["N", 0.8333, 0.1667, 0.0728], ["Ga", 0.0, 0.5, 0.1168], ["Ga", 0.1667, 0.8333, 0.1168], ["Ga", 0.0, 0.0, 0.1168], ["Ga", 0.1667, 0.3333, 0.1168], ["Ga", 0.3333, 0.6667, 0.1168], ["Ga", 0.3333, 0.1667, 0.1168], ["Ga", 0.5, 0.5, 0.1168], ["Ga", 0.6667, 0.8333, 0.1168], ["Ga", 0.5, 0.0, 0.1168], ["Ga", 0.6667, 0.3333, 0.1168], ["Ga", 0.8333, 0.6667, 0.1168], ["Ga", 0.8333, 0.1667, 0.1168], ["N", 0.1667, 0.6667, 0.1312], ["N", 0.3333, 1.0, 0.1312], ["N", 0.1667, 0.1667, 0.1312], ["N", 0.3333, 0.5, 0.1312], ["N", 0.5, 0.8333, 0.1312], ["N", 0.5, 0.3333, 0.1312], ["N", 0.6667, 0.6667, 0.1312], ["N", 0.8333, 1.0, 0.1312], ["N", 0.6667, 0.1667, 0.1312], ["N", 0.8333, 0.5, 0.1312], ["N", 0.0, 0.8333, 0.1312], ["N", 1.0, 0.3333, 0.1312], ["Ga", 0.1667, 0.6667, 0.1752], ["Ga", 0.3333, 1.0, 0.1752], ["Ga", 0.1667, 0.1667, 0.1752], ["Ga", 0.3333, 0.5, 0.1752], ["Ga", 0.5, 0.8333, 0.1752], ["Ga", 0.5, 0.3333, 0.1752], ["Ga", 0.6667, 0.6667, 0.1752], ["Ga", 0.8333, 1.0, 0.1752], ["Ga", 0.6667, 0.1667, 0.1752], ["Ga", 0.8333, 0.5, 0.1752], ["Ga", 0.0, 0.8333, 0.1752], ["Ga", 1.0, 0.3333, 0.1752], ["N", 0.0, 0.5, 0.1896], ["N", 0.1667, 0.8333, 0.1896], ["N", 0.0, 0.0, 0.1896], ["N", 0.1667, 0.3333, 0.1896], ["N", 0.3333, 0.6667, 0.1896], ["N", 0.3333, 0.1667, 0.1896], ["N", 0.5, 0.5, 0.1896], ["N", 0.6667, 0.8333, 0.1896], ["N", 0.5, 0.0, 0.1896], ["N", 0.6667, 0.3333, 0.1896], ["N", 0.8333, 0.6667, 0.1896], ["N", 0.8333, 0.1667, 0.1896], ["Ga", 0.0, 0.5, 0.2336], ["Ga", 0.1667, 0.8333, 0.2336], ["Ga", 0.0, 0.0, 0.2336], ["Ga", 0.1667, 0.3333, 0.2336], ["Ga", 0.3333, 0.6667, 0.2336], ["Ga", 0.3333, 0.1667, 0.2336], ["Ga", 0.5, 0.5, 0.2336], ["Ga", 0.6667, 0.8333, 0.2336], ["Ga", 0.5, 0.0, 0.2336], ["Ga", 0.6667, 0.3333, 0.2336], ["Ga", 0.8333, 0.6667, 0.2336], ["Ga", 0.8333, 0.1667, 0.2336], ["N", 0.1667, 0.6667, 0.248], ["N", 0.3333, 1.0, 0.248], ["N", 0.1667, 0.1667, 0.248], ["N", 0.3333, 0.5, 0.248], ["N", 0.5, 0.8333, 0.248], ["N", 0.5, 0.3333, 0.248], ["N", 0.6667, 0.6667, 0.248], ["N", 0.8333, 1.0, 0.248], ["N", 0.6667, 0.1667, 0.248], ["N", 0.8333, 0.5, 0.248], ["N", 0.0, 0.8333, 0.248], ["N", 1.0, 0.3333, 0.248], ["H", 0.3333, 1.0, 0.271], ["H", 0.1667, 0.1667, 0.271], ["H", 0.3333, 0.5, 0.271], ["H", 0.5, 0.8333, 0.271], ["H", 0.6667, 0.6667, 0.271], ["H", 0.6667, 0.1667, 0.271], ["H", 0.8333, 0.5, 0.271], ["H", 0.0, 0.8333, 0.271], ["H", 1.0, 0.3333, 0.271], ["Sc", 0.7721, 0.6256, 0.7526], ["O", 0.2083, 0.7192, 0.7769], ["Sc", 0.7763, 0.284, 0.8211], ["Sc", 0.2003, 0.1398, 0.8161], ["O", 0.3525, 0.5031, 0.9112], ["O", 0.2224, 0.0286, 0.7788], ["Sc", 0.3213, 0.0317, 0.6979], ["Sc", 0.8543, 0.0117, 0.9421], ["Sc", 0.249, 0.6295, 0.8157], ["O", 0.3138, 0.8776, 0.7264], ["O", 0.0494, 0.1334, 0.7903], ["O", 0.3317, 0.0173, 0.908], ["O", 0.8479, 0.6564, 0.6727], ["O", 0.4715, 0.5109, 0.6716], ["Ta", 0.4824, 0.664, 0.6973], ["O", 0.0133, 0.0067, 0.9602], ["Sc", 0.4522, 0.6321, 0.8778], ["O", 0.6027, 0.2608, 0.7935], ["O", 0.186, 0.3158, 0.7359], ["O", 0.5025, 0.2817, 0.8533], ["O", 0.7088, 0.8979, 0.8458], ["O", 0.3107, 0.6267, 0.7268], ["O", 0.1716, 0.3264, 0.6741], ["O", 0.4861, 0.3115, 0.9093], ["O", 0.8691, 0.4865, 0.9028], ["O", 0.3675, 0.3048, 0.7914], ["Ta", 0.4365, 0.0054, 0.824], ["O", 0.9464, 0.3527, 0.7336], ["Sc", 0.8389, 0.3236, 0.9327], ["O", 0.0377, 0.6626, 0.7226], ["O", 0.9877, 0.0084, 0.672], ["Sc", 0.3491, 0.8348, 0.9274], ["O", 0.1648, 0.6585, 0.9088], ["Sc", 0.4357, 0.1703, 0.7648], ["O", 0.9228, 0.2259, 0.8472], ["Sc", 0.0767, 0.5308, 0.8736], ["Sc", 0.6654, 0.6593, 0.9397], ["O", 0.1692, 0.8515, 0.6726], ["Sc", 0.8642, 0.5041, 0.694], ["O", 0.9919, 0.8311, 0.906], ["Sc", 0.8552, 0.8414, 0.8741], ["O", 0.1691, 0.1629, 0.9063], ["O", 0.0441, 0.3489, 0.9002], ["Sc", 0.653, 0.1477, 0.6937], ["O", 0.4804, 0.9889, 0.9572], ["Sc", 0.9876, 0.6639, 0.9293], ["O", 0.2232, 0.2648, 0.8536], ["O", 0.8141, 0.801, 0.727], ["O", 0.6681, 0.5748, 0.7906], ["Sc", 0.7407, 0.2722, 0.7557], ["O", 0.3263, 0.6805, 0.9578], ["O", 0.5703, 0.8074, 0.7306], ["Sc", 0.3355, 0.1705, 0.8782], ["Sc", 0.4038, 0.8024, 0.7566], ["Sc", 0.3482, 0.3461, 0.936], ["O", 0.6157, 0.0957, 0.8425], ["Sc", 0.1456, 0.8424, 0.7559], ["O", 0.4492, 0.9884, 0.7823], ["Sc", 0.0004, 0.2399, 0.6996], ["O", 0.0023, 0.4921, 0.9567], ["O", 0.5087, 0.4947, 0.9605], ["O", 0.8633, 0.0397, 0.8972], ["O", 0.8789, 0.4346, 0.7898], ["O", 0.7029, 0.336, 0.6733], ["Sc", 0.6611, 0.0026, 0.8785], ["Sc", 0.0255, 0.5456, 0.76], ["Sc", 0.1467, 0.1163, 0.7481], ["O", 0.8323, 0.7396, 0.8363], ["O", 0.3784, 0.8291, 0.8343], ["Sc", 0.8656, 0.0499, 0.8179], ["O", 0.1941, 0.3553, 0.96], ["Ta", 0.7638, 0.937, 0.742], ["O", 0.1577, 0.8282, 0.9556], ["O", 0.7213, 0.0795, 0.731], ["O", 0.6938, 0.8364, 0.9592], ["Sc", 0.541, 0.4055, 0.8182], ["O", 0.9545, 0.0877, 0.733], ["O", 0.1522, 0.4599, 0.7835], ["O", 0.6726, 0.7012, 0.8969], ["O", 0.7742, 0.4634, 0.7359], ["O", 0.3489, 0.6792, 0.671], ["O", 0.3369, 0.1939, 0.7284], ["Ta", 0.0523, 0.2017, 0.8755], ["O", 0.4762, 0.5212, 0.7267], ["Sc", 0.6473, 0.7212, 0.8158], ["O", 0.5207, 0.5641, 0.8416], ["Sc", 0.1909, 0.5057, 0.935], ["O", 0.3331, 0.1652, 0.9587], ["Sc", 0.8954, 0.6133, 0.8181], ["O", 0.6787, 0.3094, 0.9583], ["O", 0.2938, 0.0406, 0.8391], ["Sc", 0.3399, 0.3366, 0.6982], ["O", 0.6712, 0.1968, 0.9026], ["O", 0.2578, 0.5603, 0.857], ["O", 0.8224, 0.1756, 0.7889], ["O", 0.7554, 0.8962, 0.783], ["O", 0.9551, 0.7031, 0.7754], ["Sc", 0.0156, 0.275, 0.768], ["Sc", 0.6664, 0.3678, 0.8829], ["O", 0.0643, 0.6152, 0.8352], ["Sc", 0.1501, 0.9882, 0.9317], ["O", 0.8352, 0.1741, 0.6729], ["Sc", 0.9705, 0.8482, 0.6924], ["O", 0.1166, 0.9534, 0.723], ["O", 0.5642, 0.1842, 0.7307], ["O", 0.4957, 0.8414, 0.8963], ["O", 0.6338, 0.7965, 0.6737], ["O", 0.3414, 0.1889, 0.6709], ["O", 0.0355, 0.5244, 0.6726], ["O", 0.8314, 0.6533, 0.9574], ["O", 0.4809, 0.0171, 0.6725], ["Sc", 0.5032, 0.1613, 0.9356], ["O", 0.7615, 0.4388, 0.8425], ["Sc", 0.3387, 0.4932, 0.7605], ["Sc", 0.2, 0.6992, 0.696], ["O", 0.8457, 0.1711, 0.9588], ["O", 0.4307, 0.6692, 0.7877], ["O", 0.0013, 0.0327, 0.849]]}, "structure_after_r2scan": {"lattice_angstrom": [[9.567, 5.524, 0.0], [-9.567, 5.524, 0.0], [0.0, 0.0, 44.465]], "sites_fractional": [["Ga", 0.0053, 0.5017, 0.6319], ["Ga", 0.1657, 0.8378, 0.6305], ["Ga", 0.9982, 0.0029, 0.6304], ["Ga", 0.1668, 0.333, 0.632], ["Ga", 0.3351, 0.6687, 0.6289], ["Ga", 0.3338, 0.1716, 0.6299], ["Ga", 0.4991, 0.5029, 0.6305], ["Ga", 0.6654, 0.8329, 0.6322], ["Ga", 0.4947, 0.0013, 0.6313], ["Ga", 0.6701, 0.3345, 0.6322], ["Ga", 0.8332, 0.6641, 0.6306], ["Ga", 0.8322, 0.1668, 0.632], ["N", 0.1683, 0.6707, 0.6167], ["N", 0.3314, 0.0032, 0.616], ["N", 0.1659, 0.1686, 0.616], ["N", 0.331, 0.4998, 0.6161], ["N", 0.5013, 0.8374, 0.6168], ["N", 0.5049, 0.3384, 0.6172], ["N", 0.6676, 0.6677, 0.617], ["N", 0.8286, 0.9997, 0.6169], ["N", 0.6651, 0.1661, 0.6172], ["N", 0.8369, 0.4995, 0.6168], ["N", 0.9978, 0.8337, 0.6164], ["N", 0.0004, 0.3332, 0.6174], ["Ga", 0.1664, 0.6671, 0.5727], ["Ga", 0.3332, 0.0004, 0.5725], ["Ga", 0.1664, 0.1671, 0.5726], ["Ga", 0.3325, 0.4992, 0.5724], ["Ga", 0.501, 0.8347, 0.5728], ["Ga", 0.5014, 0.3343, 0.573], ["Ga", 0.6671, 0.6671, 0.5729], ["Ga", 0.8323, 1.0, 0.573], ["Ga", 0.6666, 0.1666, 0.5732], ["Ga", 0.8339, 0.4997, 0.573], ["Ga", 0.9997, 0.8334, 0.5727], ["Ga", 0.0001, 0.3332, 0.5732], ["N", 0.0, 0.5, 0.5582], ["N", 0.1667, 0.8333, 0.5582], ["N", 0.0, 0.0, 0.5582], ["N", 0.1667, 0.3333, 0.5582], ["N", 0.3333, 0.6667, 0.5582], ["N", 0.3333, 0.1667, 0.5582], ["N", 0.5, 0.5, 0.5582], ["N", 0.6667, 0.8333, 0.5582], ["N", 0.5, 0.0, 0.5582], ["N", 0.6667, 0.3333, 0.5582], ["N", 0.8333, 0.6667, 0.5582], ["N", 0.8333, 0.1667, 0.5582], ["Ga", 0.0, 0.5, 0.5142], ["Ga", 0.1667, 0.8333, 0.5142], ["Ga", 0.0, 0.0, 0.5142], ["Ga", 0.1667, 0.3333, 0.5142], ["Ga", 0.3333, 0.6667, 0.5142], ["Ga", 0.3333, 0.1667, 0.5142], ["Ga", 0.5, 0.5, 0.5142], ["Ga", 0.6667, 0.8333, 0.5142], ["Ga", 0.5, 0.0, 0.5142], ["Ga", 0.6667, 0.3333, 0.5142], ["Ga", 0.8333, 0.6667, 0.5142], ["Ga", 0.8333, 0.1667, 0.5142], ["N", 0.1667, 0.6667, 0.4998], ["N", 0.3333, 1.0, 0.4998], ["N", 0.1667, 0.1667, 0.4998], ["N", 0.3333, 0.5, 0.4998], ["N", 0.5, 0.8333, 0.4998], ["N", 0.5, 0.3333, 0.4998], ["N", 0.6667, 0.6667, 0.4998], ["N", 0.8333, 1.0, 0.4998], ["N", 0.6667, 0.1667, 0.4998], ["N", 0.8333, 0.5, 0.4998], ["N", 0.0, 0.8333, 0.4998], ["N", 1.0, 0.3333, 0.4998], ["Ga", 0.1667, 0.6667, 0.4558], ["Ga", 0.3333, 1.0, 0.4558], ["Ga", 0.1667, 0.1667, 0.4558], ["Ga", 0.3333, 0.5, 0.4558], ["Ga", 0.5, 0.8333, 0.4558], ["Ga", 0.5, 0.3333, 0.4558], ["Ga", 0.6667, 0.6667, 0.4558], ["Ga", 0.8333, 1.0, 0.4558], ["Ga", 0.6667, 0.1667, 0.4558], ["Ga", 0.8333, 0.5, 0.4558], ["Ga", 0.0, 0.8333, 0.4558], ["Ga", 1.0, 0.3333, 0.4558], ["N", 0.0, 0.5, 0.4414], ["N", 0.1667, 0.8333, 0.4414], ["N", 0.0, 0.0, 0.4414], ["N", 0.1667, 0.3333, 0.4414], ["N", 0.3333, 0.6667, 0.4414], ["N", 0.3333, 0.1667, 0.4414], ["N", 0.5, 0.5, 0.4414], ["N", 0.6667, 0.8333, 0.4414], ["N", 0.5, 0.0, 0.4414], ["N", 0.6667, 0.3333, 0.4414], ["N", 0.8333, 0.6667, 0.4414], ["N", 0.8333, 0.1667, 0.4414], ["Ga", 0.0, 0.5, 0.3974], ["Ga", 0.1667, 0.8333, 0.3974], ["Ga", 0.0, 0.0, 0.3974], ["Ga", 0.1667, 0.3333, 0.3974], ["Ga", 0.3333, 0.6667, 0.3974], ["Ga", 0.3333, 0.1667, 0.3974], ["Ga", 0.5, 0.5, 0.3974], ["Ga", 0.6667, 0.8333, 0.3974], ["Ga", 0.5, 0.0, 0.3974], ["Ga", 0.6667, 0.3333, 0.3974], ["Ga", 0.8333, 0.6667, 0.3974], ["Ga", 0.8333, 0.1667, 0.3974], ["N", 0.1667, 0.6667, 0.383], ["N", 0.3333, 1.0, 0.383], ["N", 0.1667, 0.1667, 0.383], ["N", 0.3333, 0.5, 0.383], ["N", 0.5, 0.8333, 0.383], ["N", 0.5, 0.3333, 0.383], ["N", 0.6667, 0.6667, 0.383], ["N", 0.8333, 1.0, 0.383], ["N", 0.6667, 0.1667, 0.383], ["N", 0.8333, 0.5, 0.383], ["N", 0.0, 0.8333, 0.383], ["N", 1.0, 0.3333, 0.383], ["H", 0.3333, 1.0, 0.36], ["H", 0.1667, 0.1667, 0.36], ["H", 0.3333, 0.5, 0.36], ["H", 0.5, 0.8333, 0.36], ["H", 0.6667, 0.6667, 0.36], ["H", 0.6667, 0.1667, 0.36], ["H", 0.8333, 0.5, 0.36], ["H", 0.0, 0.8333, 0.36], ["H", 1.0, 0.3333, 0.36], ["Ga", 0.0003, 0.4982, 0.9991], ["Ga", 0.1655, 0.8303, 0.9981], ["Ga", 0.0033, 0.9996, 0.002], ["Ga", 0.1682, 0.3333, 0.0006], ["Ga", 0.3341, 0.6676, 0.999], ["Ga", 0.3325, 0.1644, 0.0003], ["Ga", 0.4991, 0.4968, 0.0015], ["Ga", 0.668, 0.8324, 0.0009], ["Ga", 0.498, 0.9964, 0.9987], ["Ga", 0.6675, 0.3309, 0.9994], ["Ga", 0.8342, 0.6636, 0.9995], ["Ga", 0.8337, 0.1677, 0.0009], ["N", 0.1658, 0.6655, 0.0137], ["N", 0.3311, 0.9963, 0.0138], ["N", 0.1688, 0.1676, 0.0151], ["N", 0.3348, 0.5022, 0.0147], ["N", 0.5012, 0.8326, 0.0138], ["N", 0.501, 0.3301, 0.0145], ["N", 0.6681, 0.6651, 0.0144], ["N", 0.8348, 0.0004, 0.0146], ["N", 0.6645, 0.1625, 0.0143], ["N", 0.8337, 0.4972, 0.014], ["N", 0.0002, 0.8303, 0.0142], ["N", 0.0011, 0.3334, 0.0144], ["Ga", 0.1664, 0.6667, 0.0577], ["Ga", 0.3328, 0.9991, 0.0578], ["Ga", 0.1675, 0.1674, 0.0587], ["Ga", 0.3335, 0.5009, 0.0583], ["Ga", 0.4998, 0.8334, 0.058], ["Ga", 0.5003, 0.3326, 0.0583], ["Ga", 0.6673, 0.6665, 0.0584], ["Ga", 0.8335, 0.0003, 0.0585], ["Ga", 0.6658, 0.1658, 0.0581], ["Ga", 0.8335, 0.4995, 0.058], ["Ga", 0.0004, 0.8324, 0.0581], ["Ga", 0.0004, 0.3339, 0.0583], ["N", 0.0, 0.5, 0.0728], ["N", 0.1667, 0.8333, 0.0728], ["N", 0.0, 0.0, 0.0728], ["N", 0.1667, 0.3333, 0.0728], ["N", 0.3333, 0.6667, 0.0728], ["N", 0.3333, 0.1667, 0.0728], ["N", 0.5, 0.5, 0.0728], ["N", 0.6667, 0.8333, 0.0728], ["N", 0.5, 0.0, 0.0728], ["N", 0.6667, 0.3333, 0.0728], ["N", 0.8333, 0.6667, 0.0728], ["N", 0.8333, 0.1667, 0.0728], ["Ga", 0.0, 0.5, 0.1168], ["Ga", 0.1667, 0.8333, 0.1168], ["Ga", 0.0, 0.0, 0.1168], ["Ga", 0.1667, 0.3333, 0.1168], ["Ga", 0.3333, 0.6667, 0.1168], ["Ga", 0.3333, 0.1667, 0.1168], ["Ga", 0.5, 0.5, 0.1168], ["Ga", 0.6667, 0.8333, 0.1168], ["Ga", 0.5, 0.0, 0.1168], ["Ga", 0.6667, 0.3333, 0.1168], ["Ga", 0.8333, 0.6667, 0.1168], ["Ga", 0.8333, 0.1667, 0.1168], ["N", 0.1667, 0.6667, 0.1312], ["N", 0.3333, 1.0, 0.1312], ["N", 0.1667, 0.1667, 0.1312], ["N", 0.3333, 0.5, 0.1312], ["N", 0.5, 0.8333, 0.1312], ["N", 0.5, 0.3333, 0.1312], ["N", 0.6667, 0.6667, 0.1312], ["N", 0.8333, 1.0, 0.1312], ["N", 0.6667, 0.1667, 0.1312], ["N", 0.8333, 0.5, 0.1312], ["N", 0.0, 0.8333, 0.1312], ["N", 1.0, 0.3333, 0.1312], ["Ga", 0.1667, 0.6667, 0.1752], ["Ga", 0.3333, 1.0, 0.1752], ["Ga", 0.1667, 0.1667, 0.1752], ["Ga", 0.3333, 0.5, 0.1752], ["Ga", 0.5, 0.8333, 0.1752], ["Ga", 0.5, 0.3333, 0.1752], ["Ga", 0.6667, 0.6667, 0.1752], ["Ga", 0.8333, 1.0, 0.1752], ["Ga", 0.6667, 0.1667, 0.1752], ["Ga", 0.8333, 0.5, 0.1752], ["Ga", 0.0, 0.8333, 0.1752], ["Ga", 1.0, 0.3333, 0.1752], ["N", 0.0, 0.5, 0.1896], ["N", 0.1667, 0.8333, 0.1896], ["N", 0.0, 0.0, 0.1896], ["N", 0.1667, 0.3333, 0.1896], ["N", 0.3333, 0.6667, 0.1896], ["N", 0.3333, 0.1667, 0.1896], ["N", 0.5, 0.5, 0.1896], ["N", 0.6667, 0.8333, 0.1896], ["N", 0.5, 0.0, 0.1896], ["N", 0.6667, 0.3333, 0.1896], ["N", 0.8333, 0.6667, 0.1896], ["N", 0.8333, 0.1667, 0.1896], ["Ga", 0.0, 0.5, 0.2336], ["Ga", 0.1667, 0.8333, 0.2336], ["Ga", 0.0, 0.0, 0.2336], ["Ga", 0.1667, 0.3333, 0.2336], ["Ga", 0.3333, 0.6667, 0.2336], ["Ga", 0.3333, 0.1667, 0.2336], ["Ga", 0.5, 0.5, 0.2336], ["Ga", 0.6667, 0.8333, 0.2336], ["Ga", 0.5, 0.0, 0.2336], ["Ga", 0.6667, 0.3333, 0.2336], ["Ga", 0.8333, 0.6667, 0.2336], ["Ga", 0.8333, 0.1667, 0.2336], ["N", 0.1667, 0.6667, 0.248], ["N", 0.3333, 1.0, 0.248], ["N", 0.1667, 0.1667, 0.248], ["N", 0.3333, 0.5, 0.248], ["N", 0.5, 0.8333, 0.248], ["N", 0.5, 0.3333, 0.248], ["N", 0.6667, 0.6667, 0.248], ["N", 0.8333, 1.0, 0.248], ["N", 0.6667, 0.1667, 0.248], ["N", 0.8333, 0.5, 0.248], ["N", 0.0, 0.8333, 0.248], ["N", 1.0, 0.3333, 0.248], ["H", 0.3333, 1.0, 0.271], ["H", 0.1667, 0.1667, 0.271], ["H", 0.3333, 0.5, 0.271], ["H", 0.5, 0.8333, 0.271], ["H", 0.6667, 0.6667, 0.271], ["H", 0.6667, 0.1667, 0.271], ["H", 0.8333, 0.5, 0.271], ["H", 0.0, 0.8333, 0.271], ["H", 1.0, 0.3333, 0.271], ["Sc", 0.7618, 0.6246, 0.7533], ["O", 0.2045, 0.7248, 0.7765], ["Sc", 0.7794, 0.2859, 0.8223], ["Sc", 0.187, 0.1323, 0.8158], ["O", 0.3471, 0.5016, 0.9111], ["O", 0.2061, 0.0277, 0.7777], ["Sc", 0.3134, 0.0321, 0.698], ["Sc", 0.851, 0.0104, 0.9418], ["Sc", 0.251, 0.6482, 0.816], ["O", 0.308, 0.8807, 0.7265], ["O", 0.0381, 0.1332, 0.7898], ["O", 0.3241, 0.012, 0.9081], ["O", 0.8454, 0.6522, 0.6723], ["O", 0.4707, 0.5117, 0.6717], ["Ta", 0.48, 0.6665, 0.6969], ["O", 0.0091, 0.0065, 0.9605], ["Sc", 0.4516, 0.6321, 0.8784], ["O", 0.5958, 0.2531, 0.7946], ["O", 0.1765, 0.3198, 0.7363], ["O", 0.496, 0.2379, 0.8518], ["O", 0.7005, 0.8892, 0.8465], ["O", 0.3054, 0.6331, 0.7272], ["O", 0.1676, 0.3254, 0.674], ["O", 0.4785, 0.3072, 0.9072], ["O", 0.8582, 0.4804, 0.9032], ["O", 0.3655, 0.29, 0.7943], ["Ta", 0.4407, 0.0309, 0.8253], ["O", 0.936, 0.3557, 0.7342], ["Sc", 0.8316, 0.3206, 0.9331], ["O", 0.0313, 0.6626, 0.7226], ["O", 0.9801, 0.9957, 0.6707], ["Sc", 0.3428, 0.8313, 0.9273], ["O", 0.1582, 0.6564, 0.9091], ["Sc", 0.4232, 0.1707, 0.7651], ["O", 0.9236, 0.2306, 0.8468], ["Sc", 0.0788, 0.5308, 0.8732], ["Sc", 0.6619, 0.6571, 0.9398], ["O", 0.1667, 0.8489, 0.6725], ["Sc", 0.8583, 0.5017, 0.695], ["O", 0.9835, 0.8291, 0.9067], ["Sc", 0.8475, 0.8402, 0.874], ["O", 0.1601, 0.156, 0.9063], ["O", 0.0432, 0.3499, 0.8998], ["Sc", 0.6464, 0.1471, 0.6946], ["O", 0.4745, 0.9873, 0.9573], ["Sc", 0.9807, 0.66, 0.9292], ["O", 0.2177, 0.261, 0.8539], ["O", 0.807, 0.801, 0.7274], ["O", 0.6608, 0.5669, 0.7918], ["Sc", 0.7291, 0.2712, 0.757], ["O", 0.3213, 0.6776, 0.9577], ["O", 0.5639, 0.8082, 0.7302], ["Sc", 0.3224, 0.1572, 0.8776], ["Sc", 0.403, 0.8178, 0.7572], ["Sc", 0.3435, 0.3443, 0.9351], ["O", 0.6268, 0.0953, 0.8416], ["Sc", 0.1361, 0.843, 0.756], ["O", 0.4335, 0.9938, 0.7835], ["Sc", 0.9992, 0.2594, 0.7004], ["O", 0.9964, 0.4892, 0.9568], ["O", 0.5046, 0.492, 0.9601], ["O", 0.857, 0.0388, 0.897], ["O", 0.8691, 0.4347, 0.7903], ["O", 0.7002, 0.335, 0.6734], ["Sc", 0.6529, 0.9977, 0.8784], ["Sc", 0.0177, 0.5486, 0.7611], ["Sc", 0.1329, 0.1149, 0.747], ["O", 0.8258, 0.7387, 0.8363], ["O", 0.3791, 0.8507, 0.8348], ["Sc", 0.8546, 0.048, 0.8178], ["O", 0.1899, 0.3524, 0.9597], ["Ta", 0.7568, 0.9384, 0.7421], ["O", 0.1513, 0.8252, 0.9558], ["O", 0.7049, 0.0759, 0.7331], ["O", 0.6918, 0.8351, 0.9591], ["Sc", 0.5398, 0.3968, 0.8197], ["O", 0.9435, 0.092, 0.7316], ["O", 0.1444, 0.467, 0.7835], ["O", 0.6669, 0.7011, 0.8972], ["O", 0.7651, 0.4647, 0.7364], ["O", 0.344, 0.6775, 0.6711], ["O", 0.3254, 0.1941, 0.7284], ["Ta", 0.0469, 0.1992, 0.8754], ["O", 0.4673, 0.523, 0.7268], ["Sc", 0.639, 0.7145, 0.8164], ["O", 0.5172, 0.5549, 0.8426], ["Sc", 0.1851, 0.503, 0.935], ["O", 0.3301, 0.1652, 0.9584], ["Sc", 0.8863, 0.6113, 0.8183], ["O", 0.6713, 0.3068, 0.9583], ["O", 0.2714, 0.0303, 0.8388], ["Sc", 0.3354, 0.338, 0.6983], ["O", 0.6643, 0.1901, 0.9033], ["O", 0.2619, 0.5724, 0.8565], ["O", 0.8163, 0.1773, 0.7892], ["O", 0.7473, 0.8946, 0.783], ["O", 0.9468, 0.701, 0.7755], ["Sc", 0.0095, 0.2789, 0.7687], ["Sc", 0.6584, 0.3563, 0.883], ["O", 0.0554, 0.6108, 0.8352], ["Sc", 0.1428, 0.9843, 0.9321], ["O", 0.8307, 0.1727, 0.674], ["Sc", 0.9608, 0.8417, 0.6928], ["O", 0.1102, 0.9531, 0.7223], ["O", 0.5555, 0.188, 0.7308], ["O", 0.4885, 0.8362, 0.8968], ["O", 0.6312, 0.7967, 0.6734], ["O", 0.3377, 0.1901, 0.6708], ["O", 0.0297, 0.5155, 0.6737], ["O", 0.8271, 0.6508, 0.9577], ["O", 0.4772, 0.0182, 0.6727], ["Sc", 0.496, 0.1573, 0.9354], ["O", 0.7457, 0.4369, 0.8425], ["Sc", 0.326, 0.5083, 0.7589], ["Sc", 0.1948, 0.699, 0.6965], ["O", 0.8407, 0.1682, 0.9589], ["O", 0.4258, 0.6774, 0.7881], ["O", 0.9911, 0.0316, 0.8484]]}, "definitions": "The barrier for holes is the channel's valence edge less the insulator's, and that for electrons is the insulator's conduction edge less the channel's. By our own rule, the glass's valence edge passes over one filled level for every 20 anions, which in oxides usually puts it 0.2 to 0.7 eV under the highest, and with nitrogen can put it further. Its conduction edge passes over up to as many empty levels that are spread over fewer than ten atoms.", "run_times": ["r²SCAN and HSE06 on the channel's crystal (4 atoms): 11 s on 16 vCPUs (Intel Xeon).", "melt, quench and vibrations of the glass with PET-MAD, 6 runs (104 atoms): 927 to 2,133 s each on 4 vCPUs (AMD EPYC, Intel Xeon).", "r²SCAN relaxation of the glass in the DFT code, 6 runs (104 atoms): 109 to 692 s each on 16 vCPUs (AMD EPYC, Intel Xeon).", "levels of the glass in the DFT code, once with HSE06 and twice with dielectric-dependent PBE0, 6 runs (104 atoms): 247 to 506 s each on 16 vCPUs (AMD EPYC, Intel Xeon).", "melt and quench of the insulator on the channel with PET-MAD, 10 runs (286 atoms): 874 to 1,644 s each on 16 vCPUs (AMD EPYC, Intel Xeon).", "r²SCAN relaxation of the stack in the DFT code, 10 runs (376 atoms): 306 to 692 s each on 16 vCPUs (AMD EPYC, Intel Xeon)."]}